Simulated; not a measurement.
{"what": "Modifying a surface, as before an etch: O replaced by 2 Cl, on bare amorphous HfO₂", "coverage": "9 exchanges in the cell, which is 7.5 per nm²", "series": "The coverage changes, through 1, 3, 6 and 9 in the cell.", "method": "Plane-wave PAW DFT in our DFT code, with a smooth cutoff centred on 570 eV, a Γ-centred 2×2 mesh, a dipole correction, and Gaussian smearing of 0.02 eV, extrapolated to zero. Slabs and gases were relaxed in r²SCAN+rVV10. RPBE, rev-vdW-DF2 and HSE06 are single points on the r²SCAN+rVV10 structures and lattice, and of those only rev-vdW-DF2 has dispersion. The cell keeps the untreated lattice, so a modified layer can be strained. Energies have no zero-point, thermal or spin–orbit terms, and none is a barrier. Each slab's energy had a search for lower electronic states, spin-polarised ones included (a lighter one in HSE06). Each gas is the lowest of a few shapes, in each functional's own lowest spin, which needn't be the measured ground state.", "starting_surface": "Hf₂₈H₆O₅₉, over 119.5 Å². The slab was cut from a glass that the learned potential PET-MAD-S 1.6 quenched from the melt, and that r²SCAN+rVV10 relaxed to zero stress. Its lower part is held, and carries three split water molecules. That potential placed the water, and annealed the slab, and r²SCAN+rVV10 then chose among several forms. This is one patch of 1.2 nm² of one glass, whose sites differ from each other and from other patches'.", "search": "Basin hopping with short anneals, on the learned potentials PET-MAD-XS and PET-MAD-S (1.6), which have no spin, tried 17,374 structures, with the added atoms on the surface, in its bonds and beneath it. From the lowest, 400 more were tried on another learned potential. The lowest structures with other added elements were also tried here, first on a learned potential. The surface's own atoms could move, but none was added or lost beyond the exchange, which fixes only the net composition. A structure didn't count if a molecule had come off, if two like added atoms had bonded, if one lay among the held atoms, or if it stood over 6 Å above the starting top. DFT calculated 20 of them and relaxed 14, with PET-MAD-S choosing the optimiser's steps. The lowest in this cell needn't be the real surface's form, nor one that it can reach.", "known_errors": "This surface's values haven't been checked against measurements. On elemental metals, r²SCAN+rVV10 overbound 14 measured adatoms by a mean 12% of their bonds (0.41 eV), and RPBE erred by 5%. Against nine measured enthalpies of reactions among main-group gases, the bare electronic energies were off by a mean 2% (0.16 eV) in r²SCAN+rVV10, 8% in RPBE, 5% in rev-vdW-DF2 and 2% in HSE06. Against four of tungsten's fluorides, which also lack spin–orbit coupling, r²SCAN+rVV10 overbound by a mean 7% (0.9 eV). Removal energies haven't been checked against measurements, and aren't etch rates. They can jump by several eV between coverages, with how well the hole heals. Of about 1,600 whose remaining atoms another calculation also reached, a fifth were over 10% lower with the rest in its lowest known form. RPBE's removal energies can be far below the others'. In one test each on Si, TiN and HfO₂, relaxing the slabs in RPBE at its own volume raised them by 1, 5 and 19% (up to 0.65 eV), which closed under a fifth of that difference. A second search, twice as hard and from another seed, ended over 0.05 eV a cell above or below the first in 3 of 78 plain overlayers, and in 33 of 76 rebuilt layers. Those 33 differed by a median 3% of the mean reaction energy (0.04 eV), and four by over 10%. On the same structures and one k-point, VASP differed from our DFT code by a mean 0.7% in both 173 reaction energies (0.01 eV) and 100 removal energies (0.03 eV). Lower structures can still have been missed. A rebuilt layer's shift of levels depends on the structure that its search ended in, which all the methods share. In 76 such layers a second search moved it by a mean 22% (0.24 eV) in r²SCAN+rVV10, and by up to 2 eV, with a change of sign. It moved 78 plain overlayers' shifts by a mean 4%, and seven of those by 0.05 to 0.5 eV.", "doubts": ["Some of these results are doubtful; see the notes after them."], "lowest_structure_in_r²SCAN+rVV10": "Back bonds broken in the cell, besides those of the atoms that were exchanged: 5. Added atoms that lie beneath a neighbour: 4. Atoms other than H, N, O, S and halogens that lie over 1.2 Å from the starting places that they best match: 2 Hf (up to 6.4 Å; 2 lifted by over 1.5 Å, and at most 5.0). New bonds among the surface's own atoms: 3 Hf–O.", "reaction_energies_eV (negative is downhill)": [{"reaction": "O(surface) + 2 HCl(g) → 2 Cl(surface) + H₂O(g)", "mean_from_the_starting_surface": {"r²SCAN+rVV10": -1.04, "RPBE": -0.53, "rev-vdW-DF2": -0.9, "HSE06": -0.85}, "methods_on_its_sign": "they agree", "mean_from_6_to_9_in_the_cell": {"r²SCAN+rVV10": -0.21, "RPBE": -0.23, "rev-vdW-DF2": -0.21, "HSE06": -0.25}}, {"reaction": "O(surface) + Cl₂(g) → 2 Cl(surface) + 1/2 O₂(g)", "mean_from_the_starting_surface": {"r²SCAN+rVV10": -0.47, "RPBE": 0.02, "rev-vdW-DF2": -0.2, "HSE06": -0.19}, "methods_on_its_sign": "too near zero to tell"}], "taking_off_an_atom": {"about": "The energy to take one atom of the surface into the gas, alone or with ligands from within 5 Å. PET-MAD-S ranked up to 12 unlike atoms that have enough within that reach, mostly with only their own and the nearest others, and DFT relaxed what the easiest of those left behind. That had no further search, so each value is an upper bound on its reaction's energy in this cell. A lone atom was taken from a modified site. Bonds and moves are net changes, since a like atom can drop into the hole. Only these products were tried.", "from_this_surface": [{"leaves_as": "HfCl₄(g)", "its_unpaired_electrons_in_r²SCAN+rVV10": 0, "energy_eV": {"r²SCAN+rVV10": 1.07, "RPBE": 0.0, "rev-vdW-DF2": 0.88, "HSE06": 0.5}, "methods_on_the_sign": "too near zero to tell", "bonds_cut": {"Hf–Cl": 4}, "net_bonds_gained_by_the_rest": {"Hf–O": 1, "Hf–Cl": 4}, "its_ligands": "It had 4 of its 4 ligands already.", "atoms_tried": 2, "largest_move_of_the_rest_Å": 4.03}]}, "the_modified_layer": {"about": "All in r²SCAN+rVV10, as means over each group. For the surface's own atoms, two numbers are the values before and after the modification. Bonds are judged by distance. A back bond joins two of the starting surface's atoms, other than H and terminal groups, and counts as broken once it's 25% longer or another atom has gone into it. ICOHP (more negative for a stronger covalent bond, and not a bond energy) and the bond order ICOBI come from our DFT code's own, still provisional projection, and compare only between bonds of the same elements. Bader's charges are left out where their basins are in doubt. Löwdin's depend on the projection, and show only trends.", "added_atoms": [{"atoms": "9 Cl, bonded to 2 Hf", "height_over_those_Å": 1.55, "Bader_charge_e": -0.66, "Löwdin_charge_e": -0.24, "Cl–Hf": {"length_Å": 2.575, "range_Å": [2.45, 2.77], "ICOHP_eV": -3.48, "ICOBI": 0.52}}, {"atoms": "5 Cl, bonded to 1 Hf", "height_over_those_Å": 0.93, "Bader_charge_e": -0.6, "Löwdin_charge_e": -0.26, "Cl–Hf": {"length_Å": 2.331, "range_Å": [2.31, 2.38], "ICOHP_eV": -5.86, "ICOBI": 1.05}}, {"atoms": "3 Cl, bonded to 2 Hf, with at least one of those over 0.6 Å above it", "height_over_those_Å": -0.69, "Bader_charge_e": -0.7, "Löwdin_charge_e": -0.32, "Cl–Hf": {"length_Å": 2.62, "range_Å": [2.56, 2.76], "ICOHP_eV": -3.01, "ICOBI": 0.45}}, {"atoms": "1 Cl, bonded to 1 Hf, with at least one of those over 0.6 Å above it", "height_over_those_Å": -1.74, "Bader_charge_e": -0.63, "Löwdin_charge_e": -0.3, "Cl–Hf": {"length_Å": 2.345, "ICOHP_eV": -5.54, "ICOBI": 0.97}}], "lowest_and_highest_added_atom_over_the_starting_top_Å": [-2.45, 4.55], "mean_distance_to_the_nearest_like_added_atom_Å": {"Cl": 3.28}, "the_surface's_atoms": [{"atoms": "3 Hf, bonded to 1 Cl of the added atoms", "rise_Å": -0.08, "Bader_charge_e": [2.7, 2.67], "change_of_Löwdin_charge_e": -0.07, "back_bonds_an_atom": {"before": 6.7, "kept": 5.3, "lost_in_the_exchange": 1.3}, "kept_back_bonds": {"to": "O", "length_Å": [2.155, 2.104], "ICOHP_eV": [-4.41, -4.88], "ICOBI": [0.534, 0.593]}}, {"atoms": "4 Hf, bonded to 2 Cl of the added atoms", "rise_Å": 0.02, "Bader_charge_e": [2.65, 2.63], "change_of_Löwdin_charge_e": -0.11, "back_bonds_an_atom": {"before": 5.5, "kept": 3.8, "broken": 0.2, "lost_in_the_exchange": 1.5, "new": {"O": 0.5}}, "kept_back_bonds": {"to": "O", "length_Å": [2.069, 2.067], "ICOHP_eV": [-5.16, -5.13], "ICOBI": [0.64, 0.64]}}, {"atoms": "1 Hf, bonded to 3 Cl of the added atoms", "rise_Å": -0.08, "Bader_charge_e": [2.71, 2.64], "change_of_Löwdin_charge_e": -0.2, "back_bonds_an_atom": {"before": 7.0, "kept": 4.0, "lost_in_the_exchange": 3.0}, "kept_back_bonds": {"to": "O", "length_Å": [2.237, 2.111], "ICOHP_eV": [-3.69, -4.7], "ICOBI": [0.46, 0.588]}}, {"atoms": "1 Hf, bonded to 4 Cl of the added atoms", "rise_Å": -0.3, "Bader_charge_e": [2.66, 2.63], "change_of_Löwdin_charge_e": -0.17, "back_bonds_an_atom": {"before": 5.0, "kept": 2.0, "lost_in_the_exchange": 3.0, "new": {"O": 1.0}}, "kept_back_bonds": {"to": "O", "length_Å": [2.145, 2.016], "ICOHP_eV": [-4.28, -5.68], "ICOBI": [0.514, 0.72]}}, {"atoms": "2 lifted Hf, bonded to 6 Cl of the added atoms", "rise_Å": 4.37, "Bader_charge_e": [2.67, 2.46], "change_of_Löwdin_charge_e": -0.44, "back_bonds_an_atom": {"before": 5.5, "kept": 0.0, "broken": 2.0, "lost_in_the_exchange": 3.5}}], "broken_back_bonds_in_the_cell": 5}, "levels_eV": {"about": "The edges are the highest filled and lowest empty levels on the mesh, from the vacuum over the top face. The whole slab's are often states of its untreated back, so the upper half's take only levels with a third or more of their weight above about the starting slab's middle, and can jump by 1 eV or more as a level crosses that share. They are a thin slab's, which may be surface states, and aren't the bulk's ionisation energy or electron affinity.", "edges": {"r²SCAN+rVV10": {"before": {"whole_slab": [-7.07, -2.8], "upper_half": [-7.07, -2.8]}, "after": {"whole_slab": [-8.33, -4.91], "upper_half": [-8.33, -4.91]}}, "HSE06": {"before": {"whole_slab": [-7.76, -2.43], "upper_half": [-7.76, -2.43]}, "after": {"whole_slab": [-8.94, -4.57], "upper_half": [-8.94, -4.57]}}}, "rise_of_the_vacuum_level_over_the_held_atoms'_potential": {"r²SCAN+rVV10": 2.04, "RPBE": 2.08, "rev-vdW-DF2": 1.92, "HSE06": 2.1}}, "other_structures": {"others_that_r²SCAN+rVV10_relaxed_to_within_0.01_to_0.2_eV_a_cell": 1}, "structure": {"about": "Relaxed in r²SCAN+rVV10, in Cartesian Å, and without its 40 deepest atoms.", "cell": [[11.045, 0.0, 0.0], [-0.301, 10.819, 0.0], [0.0, 0.0, 31.0]], "added": ["Cl 10.66 8.66 17.69", "Cl 9.50 5.26 17.66", "Cl 7.17 7.86 17.43", "Cl 0.85 3.07 16.12", "Cl 8.46 2.41 15.73", "Cl 0.15 6.38 15.09", "Cl 8.06 5.74 14.75", "Cl 8.93 9.08 14.58", "Cl 2.93 2.90 13.43", "Cl 6.63 0.55 13.41", "Cl 3.23 10.62 13.15", "Cl 10.21 3.72 13.00", "Cl 5.86 4.33 12.72", "Cl 6.28 7.78 12.50", "Cl 0.77 8.76 12.45", "Cl 10.07 0.48 12.38", "Cl 1.53 5.49 11.94", "Cl 3.42 7.97 10.69"], "others": ["Hf 9.17 7.53 16.32", "Hf 9.95 4.18 15.50", "Hf 4.82 1.85 12.04", "O 9.09 6.75 11.35", "Hf 7.81 0.36 11.23", "Hf 7.11 5.99 11.19", "Hf 1.93 3.21 11.12", "O 1.62 1.22 11.05", "O 6.48 1.98 10.94", "Hf 2.26 10.26 10.83", "O 8.42 4.47 10.72", "O 3.87 3.08 10.70", "Hf 10.32 5.19 10.66", "Hf 10.11 8.39 10.65", "O 4.31 0.50 10.60", "O 8.41 9.45 10.57", "O 0.02 3.15 10.20", "O 8.83 1.65 10.08", "Hf 10.78 1.08 9.95", "O 0.21 6.92 9.87", "O 0.38 9.94 9.84", "O 6.45 10.44 9.69", "O 5.88 4.54 9.65", "Hf 7.46 3.14 9.53", "O 6.82 6.96 9.47", "O 2.11 4.05 9.17", "Hf 4.07 3.97 8.82", "Hf 7.39 8.79 8.79", "O 2.79 10.13 8.69", "Hf 5.11 0.30 8.68", "O 10.31 5.00 8.65", "O 9.34 8.10 8.64", "O 1.05 1.49 8.38", "O 4.17 6.14 8.34", "O 6.85 1.81 8.20", "O 10.06 0.18 8.19", "Hf 3.39 7.98 8.18", "O 5.19 9.05 8.17", "O 4.28 2.08 8.06", "O 7.73 4.50 7.96", "Hf 0.52 3.44 7.92", "Hf -0.15 6.86 7.83", "Hf 0.73 10.25 7.70", "Hf 6.21 5.76 7.69"]}, "notes_on_the_results": {"doubts": ["An added atom is bonded to a held one, so the slab is thin for this layer."]}, "run_times": ["r²SCAN+rVV10 relaxation of the starting surface in our DFT code, with other functionals' single points (93 atoms): 1,091 s on 16 vCPUs (AMD EPYC).", "r²SCAN+rVV10 relaxations of a gas in our DFT code, with other functionals' single points, 5 runs (2 to 5 atoms): 93 to 800 s each on 8 vCPUs (AMD EPYC).", "relaxations with the treatment undone, on the learned potential PET-MAD-S (1.6): 170 s on 16 vCPUs (AMD EPYC).", "HSE06 single points in our DFT code, from r²SCAN+rVV10's states (93 atoms): 49 s on one H200.", "basin hopping on the learned potentials PET-MAD-XS and PET-MAD-S (1.6), 2 runs (102 atoms): 3,109 to 3,417 s each on 16 vCPUs (AMD EPYC).", "random changes to structures, with no calculation, 2 runs: 6 to 7 s each on 4 vCPUs (Intel Xeon).", "relaxations with a learned potential, and not DFT, 3 runs (102 atoms): 2 to 27 s each on one shared H100.", "r²SCAN+rVV10 relaxations of a coverage's candidates in our DFT code, with other functionals' single points (102 atoms): 9,093 s on 16 vCPUs (Intel Xeon).", "r²SCAN+rVV10 relaxations of the surfaces that products leave behind, in our DFT code, with other functionals' single points (97 atoms): 1,954 s on 16 vCPUs (Intel Xeon 6975P-C).", "HSE06 single points in our DFT code, from r²SCAN+rVV10's states (102 atoms): 3,717 s on 32 vCPUs (Intel Xeon)."]}